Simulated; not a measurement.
{"step": "Ti(CH3CH(CH3)O)2N* → Ti(CH3CH(CH3)O)N* + CH3CH(CH3)O*", "face": "TiN(100)", "about": "Part of a network of reactions for the thermal atomic layer deposition of TiN on itself. The slab was cut from the crystal at rev-vdW-DF2's lattice (a = 4.230 Å), and is 6.4 Å thick, with its lowest 50% of atoms held and N and Ti outermost. In rev-vdW-DF2 it had the lowest surface energy of 6 endings with the film's own formula, of 6 low-index faces that aren't polar, each in its smallest cell. In rev-vdW-DF2's tests of this slab with Cl, CO and an adatom, a finer k-mesh than the energies' moved an energy of adsorption by up to 0.03 eV (1.4%), a wider cell (where the site was the same) by 0.010 eV (0.5%), and more held layers by 0.12 eV (6.2%), where the percentages are of those energies' mean size. Its low work function can bring the program's warning of density in the vacuum, but 7.5 Å more vacuum moved the energies of NH₃, NH₂ and Br by under 0.001 eV (0.1% of their binding). Vibrations are taken on a rigid slab, so by the reduced mass the stretch of a bond to one of its N, other than H's, can be a quarter or more too low.", "method": "Plane-wave PAW DFT in our DFT code. rev-vdW-DF2 made the structures and vibrations, from starts that learned potentials proposed, and r²SCAN+rVV10, optB88-vdW and RPBE are single points on those structures. optB88-vdW is close kin to rev-vdW-DF2, so their agreement shows little, and RPBE has no dispersion, so it binds large fragments too weakly. A star marks what is adsorbed. Each fragment is alone in its cell on a clean face, where a film that grows is crowded and rough. Energies are electronic, with no zero-point energy unless they say so. The slab is Ti60N60, with its lowest 60 atoms held, in a cell of 1.34 nm² by 25 Å, with a dipole correction. Its k-mesh is 2×2 shifted for structures and 2×2 shifted for energies, which are extrapolated from a Gaussian smearing of 0.2 eV. Each energy had a search for lower electronic states. rev-vdW-DF2's also tested for a magnet, and the other methods have spin only where it found one. Wavenumbers are with the slab held still, so by the reduced mass the stretch of a bond to one of its atoms is too low, by up to about half where that atom is much the lighter. Reactants and products are each at their lowest found, and apart, from runs that aren't among those timed here. Atoms count as bonded within 1.22 times the sum of their covalent radii plus 0.1 Å, and hollows of different stacking aren't told apart.", "search": "The learned potential PET-MAD began 36 scans and 80 guesses with the bonds half made, and refined the lowest. Another learned potential climbed from 32 copies of the lowest tops. DFT tried 2 of the lowest paths, and a lower one may exist. Moves between sites and conformers are taken to be faster than the step. One calculator jumped between all these structures, which is the likely cause of any warning on its trajectory's energy.", "known_errors": ["Against 15 barriers of small molecules on Ru, Rh, Ir and NiAl, derived from measurements (three are those of functionals that match molecular beams, one of them RPBE), the mean absolute error was 0.41 eV (46% of the mean size) in rev-vdW-DF2, 0.50 (55%) in r²SCAN+rVV10, 0.35 (39%) in optB88-vdW and 0.16 (18%) in RPBE. On average rev-vdW-DF2 put the 7 from the gas 0.56 eV (77%) too low, the 5 splittings on the surface 0.29 eV (31%) too low and the 3 recombinations 0.28 eV (22%) too high. In rev-vdW-DF2, 29 differences between them of over 0.2 eV (0.87 on average) were 58% off, and 86% had the right sign. So rev-vdW-DF2 missed our pass mark (0.2 eV and 25%, with differences under 50% off and 85% right in sign). RPBE met it. Trends between faces are barely tested. No measured case had a halogen, a precursor or a large ligand, or was on Mo or a silicide.", "In all 26 whole reactions that were checked against tabulated enthalpies (of metal halides, carbonyls and RuO₄), all four methods put the way from the gaseous precursor to the film too far uphill, by a mean 1.6 to 1.9 eV a molecule (47% to 57% of the mean size). Their spread doesn't show this error, and how it's shared among the steps is unknown.", "A random 162 steps were searched again on PET-MAD alone, about three times as hard and from another seed. In rev-vdW-DF2 its top was over 0.1 eV lower (about 14% of a typical barrier) in 24, and that much higher in 11. Only 10 of the lower ones were converged saddles that lead to the products, and those were at most 0.5 eV lower.", "As a test of the program alone, VASP made r²SCAN+rVV10 single points on the same structures for 1099 steps of smaller fragments without spin. Its barriers differed from our DFT code's by a mean 0.004 eV (0.6% of their mean size), and by at most 0.03."], "outcome": "The top is a saddle that was converged on DFT's forces, with a negative curvature along its mode. DFT relaxations from its two sides gave the structures before and after it. Those could stop at 0.05 eV/Å, so either may be a shelf and no true minimum.", "top_above_the_reactants_eV": {"rev-vdW-DF2": 1.74, "r²SCAN+rVV10": 1.81, "optB88-vdW": 1.75, "RPBE": 1.84, "range": "0.10 eV, 6% of their mean size (0.07 eV without RPBE)"}, "reaction_energy_eV": {"rev-vdW-DF2": 1.47, "r²SCAN+rVV10": 1.43, "optB88-vdW": 1.44, "RPBE": 1.21, "range": "0.26 eV, 19% of their mean size (0.04 eV without RPBE)", "signs": "agree"}, "rates": {"about": "By transition-state theory, at kT/h over the highest in free energy of the top and the two sides, with no tunnelling, diffusion or count of equivalent paths. Where two fragments meet, a constant is per site, and is to be multiplied by both coverages. The adsorbate's atoms vibrate harmonically on a rigid slab, with imaginary modes and those under 50 cm⁻¹ raised to that, which understates the entropy of what is loosely bound.", "°C": [200, 300, 400], "forward": {"rev-vdW-DF2_zero_point_change_to_the_top_eV": -0.03, "rev-vdW-DF2_prefactor_over_the_top_at_300_°C_per_s": "1.1e+12", "log10_rate_constant_per_s": {"rev-vdW-DF2": [-6.1, -3.0, -0.7], "r²SCAN+rVV10": [-6.9, -3.6, -1.2], "optB88-vdW": [-6.2, -3.0, -0.8], "RPBE": [-7.2, -3.8, -1.5], "range": [1.1, 0.8, 0.8], "range_without_RPBE": [0.8, 0.6, 0.5]}}, "backward": {"rev-vdW-DF2_zero_point_change_to_the_top_eV": 0.0, "rev-vdW-DF2_prefactor_over_the_top_at_300_°C_per_s": "3.3e+11", "log10_rate_constant_per_s": {"rev-vdW-DF2": [8.7, 9.2, 9.5], "r²SCAN+rVV10": [7.5, 8.2, 8.7], "optB88-vdW": [8.3, 8.8, 9.2], "RPBE": [4.8, 6.0, 6.8], "range": [3.9, 3.2, 2.7], "range_without_RPBE": [1.2, 1.0, 0.8]}}}, "in_rev-vdW-DF2": {"apart": {"Ti(CH3CH(CH3)O)2N*": "Ti to 1 N and 4 Ti; O to 1 Ti (×2); N to 1 Ti", "Ti(CH3CH(CH3)O)N*": "Ti to 1 N and 4 Ti; O to 1 Ti; N to 1 Ti", "CH3CH(CH3)O*": "O to 1 Ti"}, "along_the_path": {"before": {"eV_against_the_top_on_the_structures_mesh": -1.62, "parting_Ti1–O12_Å": 1.97, "bonded": "Ti to 1 N and 4 Ti; O to 1 Ti (×2); N to 1 Ti"}, "top": {"eV_against_the_top_on_the_structures_mesh": 0.0, "parting_Ti1–O12_Å": 3.51, "bonded": "Ti to 1 N and 4 Ti; O to 2 Ti; O to 1 Ti; N to 1 Ti"}, "after": {"eV_against_the_top_on_the_structures_mesh": -0.35, "parting_Ti1–O12_Å": 4.75, "bonded": "Ti to 1 N and 4 Ti; O to 1 Ti (×2); N to 1 Ti"}}, "at_the_top": {"bonds_to_the_slab_Å": {"Ti1–N(s)": [1.97], "Ti1–Ti(s)": [2.76, 2.87, 3.15, 3.24], "O12–Ti(s)": [2.23, 2.41], "O23–Ti(s)": [2.15], "N24–Ti(s)": [1.92]}, "own_bonds_Å": {"C2–C6": 1.53, "Ti1–C8": 2.59, "C6–C8": 1.54, "Ti1–H10": 2.09, "C6–O12": 1.4, "C13–C17": 1.52, "C17–C19": 1.52, "Ti1–O23": 1.94, "C17–O23": 1.44, "Ti1–N24": 1.74}, "bader_charge_e": -0.94, "bader_charges_e": {"Ti1": 1.66, "C2": 0.02, "C6": 0.59, "C8": -0.05, "O12": -1.15, "C13": -0.0, "C17": 0.52, "C19": 0.02, "O23": -1.16, "N24": -1.21}, "work_function_eV": {"clean": 3.18, "with_it": 3.02}, "d_band_centre_of_the_bonded_atoms_when_clean_eV": 0.79, "largest_move_of_a_slab_atom_Å": 0.35, "wavenumbers_cm-1": "24i 45 57 66 84 90 122 147 166 183 195 203 225 226 258 260 277 328 335 393 404 433 458 501 525 538 549 811 813 825 849 892 910 923 931 945 1090 1092 1103 1112 1138 1147 1254 1278 1280 1295 1304 1335 1346 1354 1416 1419 1429 1434 1437 1438 1459 1512 2687 2713 2810 2876 2921 2932 2933 2992 2996 3002 3003 3006 3006 3020", "structure_Å": "Ti1 0.00 0.00 2.03; C2 -4.00 -2.12 3.85; H3 -4.48 -1.46 4.58; H4 -3.32 -2.81 4.38; H5 -4.77 -2.73 3.36; C6 -3.23 -1.33 2.79; H7 -3.95 -0.60 2.32; C8 -2.13 -0.47 3.43; H9 -2.43 -0.01 4.38; H10 -1.92 0.41 2.76; H11 -1.24 -1.10 3.64; O12 -2.72 -2.20 1.82; C13 2.41 -0.29 4.23; H14 1.60 -0.76 4.82; H15 2.11 0.73 3.95; H16 3.30 -0.23 4.87; C17 2.69 -1.13 2.99; H18 3.52 -0.64 2.42; C19 3.11 -2.55 3.34; H20 4.01 -2.55 3.97; H21 3.32 -3.13 2.43; H22 2.30 -3.05 3.89; O23 1.54 -1.18 2.13; N24 0.61 1.62 2.07; Ti(s) -2.12 1.11 -0.15; Ti(s) 0.86 1.86 0.18; Ti(s) -1.47 -1.91 0.01; Ti(s) 1.61 -1.19 -0.02; N(s) -0.26 -0.05 0.08; Ti(s) -4.19 -2.58 -0.05"}}, "notes": ["Whatever has over nine atoms other than H is in a wider cell than the rest. Each energy is taken against its own cell's clean slab."], "run_times": ["a search for a fragment's poses with the learned potential PET-MAD (144 atoms): 1,166 s on 16 vCPUs (AMD EPYC).", "a search for a step's saddles with the learned potential PET-MAD (144 atoms): 5,302 s on 16 vCPUs (AMD EPYC).", "rev-vdW-DF2 search for a saddle and its ends in our DFT code, with the learned potential PET-MAD choosing the steps, 2 runs (144 atoms): 1,690 to 4,291 s each on 16 vCPUs (AMD EPYC).", "rev-vdW-DF2 relaxation of a slab in our DFT code (120 atoms): 53 s on 16 vCPUs (AMD EPYC).", "rev-vdW-DF2 single point on a slab in our DFT code, with a search for lower electronic states, 3 runs (120 to 144 atoms): 85 to 949 s each on 16 vCPUs (AMD EPYC, Intel Xeon).", "r²SCAN+rVV10 single point on a slab in our DFT code, with a search for lower electronic states, 2 runs (120 to 144 atoms): 162 to 297 s each on 16 vCPUs (AMD EPYC, Intel Xeon).", "optB88-vdW single point on a slab in our DFT code, with a search for lower electronic states, 2 runs (120 to 144 atoms): 63 to 107 s each on 16 vCPUs (AMD EPYC).", "RPBE single point on a slab in our DFT code, with a search for lower electronic states, 2 runs (120 to 144 atoms): 45 to 75 s each on 16 vCPUs (Intel Xeon).", "searches for saddles and their ends with a learned potential, and not DFT (144 atoms): 36 s on one shared H100.", "rev-vdW-DF2 relaxation of a held top in our DFT code, with the learned potential PET-MAD choosing the steps (144 atoms): 124 s on 16 vCPUs (Intel Xeon).", "rev-vdW-DF2 force constants of an adsorbate by finite differences in our DFT code, 4 runs (144 atoms): 897 to 1,507 s each on 16 vCPUs (AMD EPYC, Intel Xeon)."]}